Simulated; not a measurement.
{"formula": "RbLiZnCl4", "space_group": "P2_1/m", "property": "relaxed structure and formation energy", "method": {"name": "r²SCAN+rVV10", "program": "dft"}, "notes": ["A learned potential took the relaxation's first steps, and DFT finished it. No distortion of lower symmetry was looked for, except any that an order of spins or orbitals brings, so the crystal may be unstable against one.", "The hull is built from a list of measured and predicted phases of these elements, in the same method. Most of those were relaxed by a learned potential and then loosely by DFT, which in a few left the potential's cell as it was.", "A label such as Cl1 counts that element's sites, in the structure's order.", "The formation energy is relative to bcc Rb, bcc Li, hcp Zn and Cl₂ molecules.", "Our list of phases has no other structure of this formula, so none was compared.", "The gap of a halide in r²SCAN+rVV10 is typically 25 to 35% too narrow, by our tests."], "caution": "Some of these results are doubtful; see the notes after them.", "structure": {"cell": {"a": 5.914, "b": 6.899, "c": 9.285, "beta": 114.48}, "sites": [["Rb", "2e", 0.1392, 0.25, 0.4139], ["Li", "2e", 0.3742, 0.25, 1.006], ["Zn", "2e", 0.676, 0.25, 0.809], ["Cl", "2e", 0.0041, 0.25, 0.0411], ["Cl", "2e", 0.7527, 0.25, 0.5931], ["Cl", "4f", 0.4024, 0.0056, 0.7954]], "relaxed_in": "r²SCAN+rVV10", "before_relaxation": {"source": "a calculated one from the Alexandria database", "space_group": "P2_1/m", "cell": {"a": 6.343, "b": 7.145, "c": 8.932, "beta": 105.5}, "sites": [["Rb", "2e", 0.2479, 0.25, 0.4322], ["Li", "2e", 0.3678, 0.25, 0.9995], ["Zn", "2e", 0.7336, 0.25, 0.8184], ["Cl", "2e", 0.007, 0.25, 0.0379], ["Cl", "2e", 0.8226, 0.25, 0.5884], ["Cl", "4f", 0.4799, 0.0093, 0.8031]]}}, "values": {"formation_energy_eV_per_atom": -1.886, "energy_above_hull_meV_per_atom": 26, "cohesive_energy_eV_per_atom": 3.23, "band_gap_eV": 4.97, "gap_is_direct": true, "least_direct_gap_eV": 4.97, "density_g_per_cm3": 2.89, "volume_Å3_per_atom": 24.63, "magnetic_order": "none", "dimensions_of_bonding": 3, "is_polar": false, "nearest_neighbours_Å": {"Zn–Cl": 2.22, "Li–Cl": 2.34, "Rb–Cl": 3.21}, "neighbours": {"Rb": "9 Cl at 3.21 to 3.64 Å [2 more Cl at 4.31 Å]", "Li": "5 Cl (1 at 2.34, 2 at 2.50 and 2 at 2.64 Å) [LiCl₅ square pyramid]", "Zn": "4 Cl (1 at 2.22, 1 at 2.23 and 2 at 2.30 Å) [ZnCl₄ tetrahedron, angles 94 to 117°]", "Cl1": "1 Zn at 2.22 Å, 1 Li at 2.34 Å and 1 Rb at 3.21 Å", "Cl2": "1 Zn at 2.23 Å and 4 Rb (1 at 3.31, 1 at 3.34 and 2 at 3.51 Å)", "Cl3": "1 Zn at 2.30 Å, 2 Li at 2.50 and 2.64 Å and 2 Rb at 3.46 and 3.64 Å"}, "shortest_distances_of_other_pairs_Å": {"Li–Zn": 3.04, "Rb–Zn": 3.73, "Li–Li": 3.78}, "lowest_mixture_of_other_formulas": [{"formula": "Li2ZnCl4", "space_group": "Fd-3m", "share_of_atoms": 0.5, "formation_energy_eV_per_atom": -1.831, "structure_is_from": "the Materials Project"}, {"formula": "Rb2ZnCl4", "space_group": "Pnma", "share_of_atoms": 0.5, "formation_energy_eV_per_atom": -1.991, "structure_is_from": "the Materials Project"}], "energy_above_that_mixture_meV_per_atom": 26}, "notes_on_the_results": {"notes": ["The crystal's relaxation moved far from the starting structure.", "Through its 5 Cl, Li shares edges with 2 Li and 1 Zn, and corners with 3 Zn. Through its 4 Cl, Zn shares an edge with 1 Li, and corners with 3 Li. That count leaves out Rb.", "No moments survive from a start with parallel spins.", "The band gap is direct, at Γ."], "on_the_method": {"known_error": "On compounds with a large volume per atom in our tests, it missed measured formation enthalpies by 0.06 eV per atom and volumes by 1.7% on average. Its competing phases and elements may have used any of our builds. Put on one zero, their energies agreed within 0.13 meV per atom in nine of ten, but about one magnetic run in fifty ended in another state."}}, "run_times": {"relaxation_and_ground_state": ["The learned potential PET-MAD, first guess at the structure, which DFT may not use (14 atoms): 15 s on 4 vCPUs (AMD EPYC).", "r²SCAN+rVV10 single point (14 atoms, 24 k-points, spin-polarised): 16 s on 4 vCPUs (Intel Xeon).", "r²SCAN+rVV10 single point (14 atoms, 120 k-points): 19 s on 16 vCPUs (Intel Xeon).", "r²SCAN+rVV10 relaxation, 2 runs (14 atoms): 6 s (30 k-points, 2 steps) and 15 s (24 k-points, 11 steps) on 16 vCPUs (Intel Xeon).", "r²SCAN+rVV10 single point with band energies (14 atoms, 30 k-points, bands at 86 k-points): 16 s on 16 vCPUs (Intel Xeon).", "r²SCAN+rVV10 single point with band energies (14 atoms, 30 k-points, bands at 10 k-points): 15 s on 4 vCPUs (Intel Xeon).", "Together these used 18 vCPU-minutes."]}}